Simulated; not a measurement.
{"step": "WOF4* → WOF3* + F*", "covered_by": "O*, 15 in the cell, or 12.1 a nm²", "face": "tetragonal WSi₂(112)", "about": "Part of a network of reactions for the thermal atomic layer deposition of WSi2 on itself. The slab was cut from the crystal at rev-vdW-DF2's lattice (a = 3.226, c = 7.858 Å), and is 8.4 Å thick, with its lowest 57% of atoms held and Si outermost. In rev-vdW-DF2 it had the lowest surface energy of 19 endings of 9 low-index faces that aren't polar, each in its smallest cell, at chemical potentials midway between those of the film's equilibria with its two neighbouring solids. In rev-vdW-DF2's tests of this slab with Cl, CO and an adatom, a finer k-mesh than the energies' moved an energy of adsorption by up to 0.005 eV (0.3%), a wider cell (where the site was the same) by 0.04 eV (2.4%), and more held layers by 0.09 eV (5.5%), where the percentages are of those energies' mean size. Its outer atoms shift off their symmetric places, in patterns that lie within 0.02 eV a cell of one another. The film is taken to be this form of the crystal, though it may grow in another, or be amorphous.", "method": "Plane-wave PAW DFT in our DFT code. rev-vdW-DF2 made the structures and vibrations, from starts that learned potentials proposed, and r²SCAN+rVV10, optB88-vdW and RPBE are single points on those structures. optB88-vdW is close kin to rev-vdW-DF2, so their agreement shows little. RPBE has no dispersion, so it binds large fragments too weakly, to the slab and to each other. A star marks what is adsorbed. Energies are electronic, with no zero-point energy unless they say so. PET-MAD ran with D3 dispersion. The slab is W24Si60, with its lowest 48 atoms held, in a cell of 1.24 nm² by 25 Å, with a dipole correction. Its k-mesh is 2×2 shifted for structures and 3×3 for energies, which are extrapolated from a Gaussian smearing of 0.2 eV. Each energy had a search for lower electronic states. rev-vdW-DF2's also tested for a magnet, and the other methods have spin only where it found one. In a bond or a structure the slab's atoms are marked (s) and the layer's (l), and z is from the slab's highest atom under the layer alone. Atoms count as bonded within 1.22 times the sum of their covalent radii plus 0.1 Å, and hollows of different stacking aren't told apart. Wavenumbers are with the slab held still, so by the reduced mass the stretch of a bond to one of its atoms is too low, by up to about half where that atom is much the lighter. The layer is held still too, so the stretch of a heavy atom's bond to one of its light atoms can be several times too low. The layer's copies are spectators, and whatever the equation names is added to them. Every structure has that same count, which stay whole on the slab but are arranged anew, and its energy is taken against the layer alone, as its own search arranged it, which needn't be the lowest way. What is added can squeeze the spectators into the rest of a small cell, which can cost more than on a wide face at this coverage. Only a metal atom that is added, bare or in a complex, may bond to spectators, and not if one of its ligands is their like. Any other bond to one counts as another species, and so as another step. Whether such a layer would form, or last at a process's temperature, isn't tested here. Each reactant and product is at its lowest found, in a cell of its own with the whole layer. But WOF4* was sought by landing the free molecule, so a lower form may lie behind a barrier. A path may pass through such a form, and the values still count from the given one.", "the_layer_alone_in_rev-vdW-DF2": {"copies_by_their_bonds": {"O to 2 Si": 9, "O to 2 Si and 1 W": 6}, "copies_under_a_slab_atom": 3, "it_rebuilds_the_face": "It moves atoms of the slab by up to about 1.4 Å."}, "search": "The learned potential PET-MAD began 36 scans and 80 guesses with the bonds half made, tried tops in 96 further arrangements of the spectators, and refined the lowest. DFT tried 1 of its lowest paths, and a lower one may exist. Moves between sites, of the spectators too, are taken to be faster than the step.", "known_errors": ["Against 15 barriers of small molecules on Ru, Rh, Ir and NiAl, derived from measurements (three are those of functionals that match molecular beams, one of them RPBE), the mean absolute error was 0.41 eV (46% of the mean size) in rev-vdW-DF2, 0.50 (55%) in r²SCAN+rVV10, 0.35 (39%) in optB88-vdW and 0.16 (18%) in RPBE. On average rev-vdW-DF2 put the 7 from the gas 0.56 eV (77%) too low, the 5 splittings on the surface 0.29 eV (31%) too low and the 3 recombinations 0.28 eV (22%) too high. In rev-vdW-DF2, 29 differences between them of over 0.2 eV (0.87 on average) were 58% off, and 86% had the right sign. So rev-vdW-DF2 missed our pass mark (0.2 eV and 25%, with differences under 50% off and 85% right in sign). RPBE met it. Trends between faces are barely tested. No measured case had a halogen, a precursor or a large ligand, or was on Mo or a silicide.", "In all 26 whole reactions that were checked against tabulated enthalpies (of metal halides, carbonyls and RuO₄), all four methods put the way from the gaseous precursor to the film too far uphill, by a mean 1.6 to 1.9 eV a molecule (47% to 57% of the mean size). Their spread doesn't show this error, and how it's shared among the steps is unknown.", "That check is of clean faces. Among spectators only two values were checked, water's binding among O on Ru and CO's barrier to burning among O on Rh (with 0.44 of a layer, against the measured 0.5), and the mean absolute error was 0.18 eV (20% of the mean size) in rev-vdW-DF2, 0.33 (37%) in r²SCAN+rVV10, 0.18 (21%) in optB88-vdW and 0.27 (30%) in RPBE. These are too few for a pass.", "A lower arrangement may exist. A fragment that is no step's reactant has seldom had such a start.", "Of 161 random states and tops on covered faces, a search twice as long from another seed found one lower by over 0.1 eV for 29 (18%), by 1.12 eV at most, and only a higher one for 25. It found one for 1 of the 2 that had none.", "In 14 random cases with no spin in the narrower cells, VASP's r²SCAN+rVV10 gave the saddles' heights over their two ends within 0.008 eV of this program's on average (1.0% of their mean size), and 0.04 eV at worst."], "top_above_the_reactants_eV": {"covered": {"rev-vdW-DF2": 1.05, "r²SCAN+rVV10": 0.31, "optB88-vdW": 1.12, "RPBE": 0.89, "range": "0.81 eV, 96% of their mean size (0.81 eV without RPBE)"}, "clean": {"rev-vdW-DF2": 0.03, "r²SCAN+rVV10": -0.23, "optB88-vdW": 0.07, "RPBE": 0.45}}, "top_above_the_free_molecule_eV": {"covered": {"rev-vdW-DF2": 0.45, "r²SCAN+rVV10": -0.71, "optB88-vdW": 0.26, "RPBE": 1.52, "range": "2.23 eV, 303% of their mean size (1.16 eV without RPBE)", "signs": "differ"}, "clean": {"rev-vdW-DF2": -0.53, "r²SCAN+rVV10": -0.85, "optB88-vdW": -0.63, "RPBE": 0.43}}, "top_above_the_products_eV": {"covered": {"rev-vdW-DF2": 1.73, "r²SCAN+rVV10": 1.55, "optB88-vdW": 1.74, "RPBE": 1.19, "range": "0.55 eV, 35% of their mean size (0.19 eV without RPBE)"}, "clean": {"rev-vdW-DF2": 2.43, "r²SCAN+rVV10": 2.56, "optB88-vdW": 2.4, "RPBE": 2.31}}, "reaction_energy_eV": {"covered": {"rev-vdW-DF2": -0.68, "r²SCAN+rVV10": -1.24, "optB88-vdW": -0.62, "RPBE": -0.29, "range": "0.95 eV, 134% of their mean size (0.62 eV without RPBE)", "signs": "agree"}, "clean": {"rev-vdW-DF2": -2.41, "r²SCAN+rVV10": -2.79, "optB88-vdW": -2.33, "RPBE": -1.87}}, "rise_of_the_top_from_the_clean_face_eV": {"rev-vdW-DF2": 0.99, "r²SCAN+rVV10": 0.14, "optB88-vdW": 0.89, "RPBE": 1.09, "range": "0.95 eV, 122% of their mean size (0.85 eV without RPBE)", "signs": "agree"}, "rates": {"about": "By transition-state theory, at kT/h over the highest in free energy of the top and the two sides, with no tunnelling, diffusion or count of equivalent paths. Where two fragments meet, a constant is per site, and is to be multiplied by both coverages. The adsorbate's atoms vibrate harmonically on a rigid slab, with imaginary modes and those under 50 cm⁻¹ raised to that, which understates the entropy of what is loosely bound. They leave out the layer's own vibrations and the entropy of its arrangements.", "°C": [200, 300, 400], "forward": {"rev-vdW-DF2_zero_point_change_to_the_top_eV": -0.03, "rev-vdW-DF2_prefactor_over_the_top_at_300_°C_per_s": "3.3e+12", "log10_rate_constant_per_s": {"rev-vdW-DF2": [1.6, 3.5, 4.9], "r²SCAN+rVV10": [9.4, 10.0, 10.4], "optB88-vdW": [0.9, 2.9, 4.4], "RPBE": [3.3, 4.9, 6.0], "range": [8.5, 7.1, 6.0], "range_without_RPBE": [8.5, 7.1, 6.0]}}, "backward": {"rev-vdW-DF2_zero_point_change_to_the_top_eV": -0.04, "rev-vdW-DF2_prefactor_over_the_top_at_300_°C_per_s": "1.6e+13", "log10_rate_constant_per_s": {"rev-vdW-DF2": [-4.8, -1.6, 0.6], "r²SCAN+rVV10": [-2.9, -0.1, 1.9], "optB88-vdW": [-4.9, -1.7, 0.5], "RPBE": [1.0, 3.1, 4.7], "range": [5.9, 4.8, 4.2], "range_without_RPBE": [2.0, 1.6, 1.4]}}, "from_the_gas": {"about": "Of an ideal gas that is trapped at every collision, and then either leaves or takes this step, on 15 sites a nm². It assumes a free way to where the path begins, which may be a ready hole in the layer, so the real chance may be orders of magnitude lower.", "collisions_per_site_and_s_at_10_Pa": [4900.0, 4400.0, 4100.0], "log10_chance_per_collision_if_the_way_in_is_free": {"rev-vdW-DF2": [-10.1, -9.1, -8.3], "r²SCAN+rVV10": [0.0, 0.0, -0.1], "optB88-vdW": [-8.1, -7.4, -6.9], "RPBE": [-21.4, -18.4, -16.3], "range": [21.4, 18.4, 16.2], "range_without_RPBE": [10.1, 9.1, 8.2]}}}, "in_rev-vdW-DF2": {"apart": {"WOF4*": "F to 1 Si (×2)", "WOF3*": "W to 2 Si and 1 W; F to 1 Si; O to 1 Si", "F*": "F to 1 Si"}, "along_the_path": {"before": {"eV_against_the_top_on_the_structures_mesh": -0.04, "parting_W1–F4_Å": 2.75, "bonded": "F to 1 Si (×2); O to 1 Si"}, "top": {"eV_against_the_top_on_the_structures_mesh": 0.0, "parting_W1–F4_Å": 2.44, "bonded": "F to 1 Si (×2); O to 1 Si"}, "after": {"eV_against_the_top_on_the_structures_mesh": -0.78, "parting_W1–F4_Å": 2.14, "bonded": "W to 2 Si; F to 1 Si (×2); O to 1 Si"}}, "at_the_top": {"bonds_to_the_slab_Å": {"F4–Si(s)": [1.68], "F5–Si(s)": [1.74], "O6–Si(s)": [1.72]}, "own_bonds_Å": {"W1–F2": 1.86, "W1–F3": 1.86, "W1–F4": 2.44, "W1–F5": 2.17, "W1–O6": 1.82}, "bader_charge_e": -1.8, "bader_charges_e": {"W1": 2.37, "F2": -0.59, "F3": -0.59, "F4": -0.86, "F5": -0.83, "O6": -1.28}, "work_function_eV": {"the_layer_alone": 5.66, "with_it": 5.67}, "moment_of_the_cell_μB": 2.05, "wavenumbers_cm-1": "53i 69 76 86 106 126 182 201 215 235 252 276 312 477 492 663 675 802", "to_the_nearest_spectators_Å": ["F5–O(l) 2.48", "F4–O(l) 2.51", "F5–O(l) 2.54"], "structure_Å": "W1 0.00 0.00 2.41; F2 1.25 -0.37 3.73; F3 -1.42 -0.95 3.15; F4 1.31 -1.73 1.29; F5 1.77 0.93 1.57; O6 -0.94 0.91 1.14; Si(s) 2.31 -1.98 -0.03; Si(s) 2.51 1.40 0.07; Si(s) -1.57 1.28 -0.42; O(l) 1.44 2.70 -0.13; O(l) 1.61 -3.49 -0.46; O(l) 3.96 1.90 0.74"}}, "notes": ["On the clean face, the saddle's mode hardly changes the reacting W–F distance, so it's mainly another motion, such as a turn, a slide or an approach to the slab.", "Where a top lies below the reactants or the products, the barrier is only the rise to the higher of those.", "In RPBE the reactant lies above the free molecule at this structure, so barriers and rates from that state mean little there."], "doubts": ["Some of these results are doubtful; see the notes after them."], "notes_on_the_results": {"doubts": ["WOF4*, with the layer, moves an atom of the slab by about 1.49 Å, so it doesn't simply lie on the face as that was cut.", "In rev-vdW-DF2 1 of 5 starts of WOF4* didn't stay as they were. The lowest of those bonded to a spectator, or changed or pushed off one, 0.34 eV above the given state.", "On PET-MAD 23 of 112 starts of WOF4* broke up, so it may split where it reaches the slab, as most of those starts put it in a ready hole in the layer. Its state is only the lowest that stayed whole.", "WOF3*, with the layer, moves an atom of the slab by about 1.55 Å, so it doesn't simply lie on the face as that was cut.", "In rev-vdW-DF2 2 of 5 starts of WOF3* on the clean face didn't stay as they were. The lowest of those became WOF2* + F*, 0.30 eV below the given state, which may be short-lived.", "F*, with the layer, moves an atom of the slab by about 1.98 Å, so it doesn't simply lie on the face as that was cut.", "The top, with the layer, moves an atom of the slab by about 1.59 Å, so it doesn't simply lie on the face as that was cut."]}, "run_times": ["a search for a fragment's layers with the learned potential PET-MAD (113 atoms): 4,256 s on 16 vCPUs (AMD EPYC).", "anneals by molecular dynamics, and relaxations with a learned potential, and not DFT (99 atoms): 131 s on one shared H100.", "relaxations with a learned potential, and not DFT (99 atoms): 2 s on one shared H100.", "rev-vdW-DF2 relaxation of a slab in our DFT code, 3 runs (99 atoms): 96 to 157 s each on 16 vCPUs (AMD EPYC, Intel Xeon).", "rev-vdW-DF2 single point on a slab in our DFT code, with a search for lower electronic states, 2 runs (99 atoms): 31 to 345 s each on 16 vCPUs (AMD EPYC, Intel Xeon).", "a search for a fragment's poses with the learned potential PET-MAD (90 atoms): 1,081 s on 16 vCPUs (AMD EPYC).", "a search for a step's saddles with the learned potential PET-MAD, 2 runs (90 to 105 atoms): 2,298 to 3,355 s each on 16 vCPUs (Intel Xeon).", "a search for a fragment's poses among spectators with the learned potential PET-MAD (105 atoms): 1,049 s on 16 vCPUs (Intel Xeon).", "rev-vdW-DF2 search for a saddle and its ends in our DFT code, with the learned potential PET-MAD choosing the steps, 2 runs (105 atoms): 1,566 to 2,629 s each on 16 vCPUs (AMD EPYC, Intel Xeon).", "r²SCAN+rVV10 single point on a slab in our DFT code, with a search for lower electronic states (99 atoms): 160 s on 16 vCPUs (AMD EPYC).", "optB88-vdW single point on a slab in our DFT code, with a search for lower electronic states (99 atoms): 53 s on 16 vCPUs (AMD EPYC).", "RPBE single point on a slab in our DFT code, with a search for lower electronic states (99 atoms): 61 s on 16 vCPUs (AMD EPYC).", "rev-vdW-DF2 single point on a slab in our DFT code, with a search for lower electronic states (105 atoms): 162 s on 32 vCPUs (AMD EPYC).", "r²SCAN+rVV10 single point on a slab in our DFT code, with a search for lower electronic states (105 atoms): 359 s on 32 vCPUs (AMD EPYC).", "optB88-vdW single point on a slab in our DFT code, with a search for lower electronic states (105 atoms): 140 s on 32 vCPUs (AMD EPYC).", "RPBE single point on a slab in our DFT code, with a search for lower electronic states (105 atoms): 147 s on 32 vCPUs (Intel Xeon).", "rev-vdW-DF2 force constants of an adsorbate by finite differences in our DFT code (105 atoms): 905 s on 16 vCPUs (AMD EPYC)."]}